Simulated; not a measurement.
{"formula": "Nb2O5", "space_group": "P1", "property": "refractive index and optical absorption", "method": {"name": "r²SCAN by independent particles, moved to HSE06's gap, without excitons, local fields, phonons or spin–orbit coupling", "program": "dft", "known_error": "In our tests on 54 crystals with direct gaps over 1.2 eV, it missed the refractive index measured below the gap by 3% on average, while Abbe numbers were about a quarter too high, and absorption near the edge was often only half the measured."}, "notes": ["The onsets share the error of HSE06's gap. In our tests on 25 oxides of early transition metals to which it gave 2 to 4 eV, HSE06 missed the measured gap, mostly an edge of absorption, by 0.4 eV on average, and was usually too wide.", "The remaining notes are on the crystal's structure and ground state.", "The gap in r²SCAN is typically 20 to 30% too narrow, by our tests."], "values": {"refractive_index_at_long_wavelengths": 2.15, "electronic_permittivity": 4.63, "refractive_index_at_589_nm": 2.22, "refractive_index_at_589_nm_by_polarisation": {"at 31° from b": 2.21, "at 16° from c": 2.22, "at 22° from a": 2.24}, "birefringence_at_long_wavelengths": 0.022, "birefringence_at_589_nm": 0.031, "abbe_number": 22, "onset_of_direct_absorption_at_1_per_μm_eV": 4.21, "onset_above_band_gap_eV": 1.16, "onset_of_direct_absorption_at_10_per_μm_eV": 4.7, "direct_absorption_at_589_nm_per_μm": 0, "efficiency_of_an_ideal_solar_cell_0.5_μm_thick_by_direct_absorption_percent": 0.1}, "measured": ["Measured on Nb2O5 (B, C2/c): refractive index 2.64 (at 632.8 nm)."], "structure": {"cell": {"a": 3.809, "b": 14.487, "c": 15.202, "alpha": 104.89, "beta": 97.24, "gamma": 97.51}, "sites": [["Nb", "1a", 0, 0, 0], ["Nb", "1a", 0.008, 0.8072, 0.262], ["Nb", "1a", 0.0754, 0.6235, 0.5349], ["Nb", "1a", 0.1689, 0.0757, 0.2613], ["Nb", "1a", 0.2097, 0.8895, 0.5351], ["Nb", "1a", 0.3432, 0.1587, 0.5313], ["Nb", "1a", 0.423, 0.1159, 0.7341], ["Nb", "1a", 0.5553, 0.3851, 0.7303], ["Nb", "1a", 0.6019, 0.1988, 0.0042], ["Nb", "1a", 0.688, 0.651, 0.7304], ["Nb", "1a", 0.7101, 0.4674, 0.0036], ["Nb", "1a", 0.768, 0.2745, 0.2655], ["Nb", "1a", 0.8255, 0.9214, 0.733], ["Nb", "1a", 0.8357, 0.7285, -0.0005], ["Nb", "1a", 0.928, 0.5461, 0.266], ["Nb", "1a", 0.9405, 0.3532, 0.5325], ["O", "1a", 0.0117, 0.481, 0.5476], ["O", "1a", 0.0267, 0.3696, 0.6881], ["O", "1a", 0.0755, 0.1592, 0.9925], ["O", "1a", 0.0913, 0.0523, 0.1314], ["O", "1a", 0.1092, 0.9524, 0.2643], ["O", "1a", 0.1387, 0.871, 0.4155], ["O", "1a", 0.1511, 0.7612, 0.5462], ["O", "1a", 0.1703, 0.6519, 0.6942], ["O", "1a", 0.2131, 0.4517, 0.9858], ["O", "1a", 0.2555, 0.2392, 0.2746], ["O", "1a", 0.2619, 0.1178, 0.4089], ["O", "1a", 0.3082, 0.0476, 0.5731], ["O", "1a", 0.3274, 0.9517, 0.7067], ["O", "1a", 0.3563, 0.7397, 0.9881], ["O", "1a", 0.4061, 0.5345, 0.2771], ["O", "1a", 0.4386, 0.3228, 0.5587], ["O", "1a", 0.4579, 0.227, 0.6925], ["O", "1a", 0.5049, 0.1567, 0.8565], ["O", "1a", 0.5127, 0.0353, 0.9908], ["O", "1a", 0.5456, 0.8228, 0.2799], ["O", "1a", 0.5936, 0.6226, 0.571], ["O", "1a", 0.614, 0.5133, 0.7192], ["O", "1a", 0.6228, 0.4037, 0.85], ["O", "1a", 0.6622, 0.3221, 1.0011], ["O", "1a", 0.677, 0.2222, 0.134], ["O", "1a", 0.6936, 0.1153, 0.273], ["O", "1a", 0.7388, 0.905, 0.5773], ["O", "1a", 0.7534, 0.7935, 0.7177], ["O", "1a", 0.7692, 0.695, 0.8523], ["O", "1a", 0.7851, 0.5934, 0.9846], ["O", "1a", 0.8139, 0.5069, 0.1333], ["O", "1a", 0.8325, 0.3995, 0.2702], ["O", "1a", 0.8555, 0.3051, 0.4093], ["O", "1a", 0.869, 0.1975, 0.5442], ["O", "1a", 0.8972, 0.0771, 0.7213], ["O", "1a", 0.9118, 0.9694, 0.8561], ["O", "1a", 0.9329, 0.8749, 0.9952], ["O", "1a", 0.9397, 0.7677, 0.1322], ["O", "1a", 0.9814, 0.6812, 0.2809], ["O", "1a", 0.9927, 0.5796, 0.4129]], "relaxed_in": "r²SCAN", "starting_structure": "a calculated one from the Materials Project"}, "ground_state": {"method": "r²SCAN", "program": "dft", "energy_above_hull_meV_per_atom": 0, "magnetic_order": "none"}, "notes_on_the_results": {"notes": ["Every transition is moved up by 0.91 eV, which makes the least direct gap 3.47 eV, as in HSE06. The band gap in HSE06 is 3.05 eV, and without phonons nothing is absorbed between the two.", "The transition across r²SCAN's least direct gap, at Γ, is forbidden or nearly so: its Kane energy 2|p|²/m is under 0.01 eV. The first transition at that point whose mean Kane energy is 1 eV or more lies 1.27 eV higher.", "Direct absorption that is under 1 per μm, but can still matter in a thick piece, begins at the least direct gap of 3.47 eV.", "Some polarisation reaches 1 per μm at 4.10 eV, and at 4.38 eV all of them do, a spread of 0.29 eV. The first polarisation lies along a and the last at 42° from c, 90° apart.", "Up to 10 eV, the mean ε₂, smoothed, has a peak of 8.4 at 6.5 eV.", "Sunlight (AM1.5G) offers 1.6 mA/cm² above the band gap of 3.05 eV, of which a film 500 nm thick on a mirror, with no reflection at its front, absorbs 0.0 by direct transitions. With only the radiative loss of a perfect absorber with that gap, a film's efficiency would be 0.1%. With so indirect a gap a real film also absorbs with a phonon's help, as silicon does, and could be far more efficient."]}, "run_times": {"this_property": ["HSE06 single point with band energies (56 atoms, 10 k-points, bands at 7 k-points): 3.0 min on 32 vCPUs (AMD EPYC).", "r²SCAN single point with independent-particle optics, 2 runs (56 atoms, 24 k-points): 1.8 min (1 k-point for the optics, 168 empty bands) and 97 min (248 empty bands) on 16 vCPUs (AMD EPYC).", "Together these used 28 vCPU-hours."]}}